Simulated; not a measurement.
{"formula": "BaTe", "space_group": "Fm-3m", "property": "point defect", "of": {"defect": "Sm on Ba's site"}, "method": {"name": "HSE06 supercell at one k-point, with the atoms held where r²SCAN+rVV10 left them after a search in PBEsol, and corrected for its size, with the 4f electrons of Sm held in the core, as many as Sm³⁺ has", "program": "VASP 6.6.1, with our DFT code for the band gap and the permittivities, and pydefect 0.10.1 for the correction", "known_error": "This sort of defect wasn't checked systematically, but donors' levels deeper than 0.1 eV were 0.3 eV from measured ones on average, and anion vacancies' 0.5 eV; any level at which the 4f shell of Sm gains or loses an electron is missing, and so is any charge that needs one."}, "notes": ["Charges from +1 to −1 were calculated, in a supercell of 54 atoms whose images lie 14.9 Å apart. There, at one mean-value k-point, away from Γ, VASP relaxed nine defect structures with PBEsol, and then, with r²SCAN+rVV10, the best at each charge that the defect held. A relaxation stops, often at its first step in the second functional, once it is predicted to gain under 4 meV more in the first or 8 meV in the second, and that gain is counted. One that runs out of steps may have up to 50 meV left. The size correction (after Kumagai and Oba) uses a static permittivity of 11.1.", "Only the nearest neighbours are listed, so longer bonds may be left out.", "A shallow level's depth isn't the hybrid's own, since the model takes its mass and permittivity from the study in r²SCAN.", "The remaining notes are on the crystal's structure and ground state.", "The gap in r²SCAN+rVV10 is typically 20 to 30% too narrow, by our tests.", "With spin–orbit coupling a gap in r²SCAN+rVV10 is usually too narrow, so it needn't be nearer the real one than the gap without."], "caution": "Some of these results are doubtful; see the notes after them.", "values": {"host_band_gap_eV": 2.3, "stable_charges": [1, 0], "transition_levels": [{"charges": "+1/0", "above_valence_band_eV": 2.26, "below_conduction_band_eV": 0.04, "kind": "shallow donor"}]}, "structure": {"cell": {"a": 7.016}, "sites": [["Ba", "4a", 0, 0, 0], ["Te", "4b", 0.5, 0.5, 0.5]], "relaxed_in": "r²SCAN+rVV10", "starting_structure": "a measured one from the Crystallography Open Database"}, "ground_state": {"method": "r²SCAN+rVV10", "program": "our DFT code", "energy_above_hull_meV_per_atom": 0, "magnetic_order": "none"}, "notes_on_the_results": {"notes": ["VASP then ran HSE06 on two of the defect's structures and on the perfect cell, with the atoms held. Those are the states that were stable in r²SCAN or might become so, and the hybrid hasn't tested any other charge. The valence-band top is the perfect cell's highest level, moved by r²SCAN's step from its k-point to the true top, and the gap of 2.3 eV is HSE06's by our DFT code. These values leave out spin–orbit coupling, which narrows the ground state's gap by 0.26 eV.", "As the Fermi level rises through the gap, the defect's charge goes from +1 to 0. (+1/0) is shallow: no deeper state of its electron was found, and a hydrogen-like model with a calculated band mass of 0.36 free-electron masses binds it by roughly 0.04 eV. No negative state was found to be stable in the gap.", "Counting from the valence-band top, the study from r²SCAN+rVV10's energies, in the same gap, has (+1/0) shallow, about 0.04 eV from the conduction-band bottom by a hydrogen-like model.", "At a charge of +1, it has 6 Te at 3.23 Å, where Ba had 6 Te at 3.51 Å.", "In HSE06 some of the charge is in a band at a charge of 0, so that state is left out.", "The 4f electrons of Sm are held in the core, so any band edge, level or trapping that they would bring is left out. At a charge of −1 the extra electrons spread widely from each of the search's usual starting structures that settled in PBEsol, whose conduction band lies too low. So three distorted starting structures were relaxed again at a k-point where that band lies 0.22 eV higher. None gave a settled structure with those electrons localised in the gap. A DX centre isn't ruled out.", "These further numbers aren't settled. A state at a charge of 0 isn't counted, since some of the charge is in a band. If it is counted, then by HSE06's own states, at +1 and 0, (+1/0) lies 0.04 eV inside the conduction band. The energy of so spread an electron depends on the cell. At its one k-point, the perfect crystal's lowest empty level lies 0.29 eV above the conduction-band bottom, and the electron gains up to 0.06 eV by exchange with itself."]}, "run_times": {"this_property": ["Our DFT code, r²SCAN single point, 2 runs (2 atoms): 5 s (5×5×5 k-mesh) and 5 s (432 k-points) on 4 vCPUs (AMD EPYC).", "Our DFT code, r²SCAN single point with band energies, 4 runs (2 atoms): from 3 s (5×5×5 k-mesh, bands at 12 k-points) to 5 s (6×6×6 k-mesh, bands at 4 k-points) on 4 vCPUs, summing to 16 s.", "Our DFT code, HSE06 single point with band energies (2 atoms, 5×5×5 k-mesh, bands at 1 k-point): 9 s on 16 vCPUs (AMD EPYC).", "Our DFT code, r²SCAN DFPT Γ-point phonons, permittivity and Born charges with their ground state (2 atoms, 6×6×6 k-mesh, further k-points of its own for the field's response): 11 s on 4 vCPUs (Intel Xeon 6975P-C).", "pydefect, finite-size charge corrections, 10 runs: 2 to 6 s each on 4 vCPUs, summing to 35 s.", "Its runs, timed or not, include those on the perfect crystal, and the semilocal search for the defect's structures."]}}